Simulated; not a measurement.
{"formula": "BaSnTeO6", "space_group": "P-31c", "property": "band gap", "method": {"name": "HSE06, without phonons or spin–orbit coupling, but for the values that name the coupling", "program": "dft", "known_error": "In our tests on crystals other than halides to which it gave 4 to 6 eV, HSE06 missed 14 measured band gaps by 0.4 eV on average, nearly always too narrow, and 28 edges of absorption by as much, either way."}, "notes": ["HSE06's band edges were sought on its k-mesh, at points where the ground state's bands lie at or near their edges, and where its own levels pointed to a narrower gap. So a place that symmetry doesn't fix is usually taken from those bands, and is only rough.", "The change that spin–orbit coupling makes to the gap is from HSE06 made self-consistent with it.", "Coordinates of k are in the reciprocal axes of the conventional cell."], "structure": {"cell": {"a": 5.353, "c": 11.553}, "sites": [["Ba", "2b", 0, 0, 0], ["Sn", "2c", "1/3", "2/3", 0.25], ["Te", "2d", "2/3", "1/3", 0.25], ["O", "12i", 0.0185, 0.3924, 0.6536]], "relaxed_in": "r²SCAN", "starting_structure": "a calculated one from the Alexandria database"}, "values": {"band_gap_eV": 4.62, "gap_type": "indirect", "valence_top_at": "near k = (0.66, −0.32, 0.39)", "conduction_bottom_at": "Γ", "least_direct_gap_eV": 4.66, "least_direct_gap_at": "Γ", "band_gap_with_spin_orbit_eV": 4.63, "gap_type_with_spin_orbit": "indirect, but nearly direct", "least_direct_gap_with_spin_orbit_eV": 4.64}, "ground_state": {"method": "r²SCAN", "program": "dft", "energy_above_hull_meV_per_atom": 0, "band_gap_eV": 3.54, "band_gap_with_spin_orbit_eV": 3.55, "magnetic_order": "none"}, "run_times": {"this_property": ["HSE06 single point with band energies, 2 runs (18 atoms, bands at 1 k-point): 16 s (18 k-points) and 20 s (32 k-points) on 16 vCPUs (AMD EPYC).", "HSE06+SOC single point with band energies (18 atoms, 18 k-points, bands at 1 k-point): 50 s on 32 vCPUs (AMD EPYC).", "Together these used 36 vCPU-minutes."]}}